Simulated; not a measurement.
{"formula": "NpOF", "space_group": "Pmmn", "property": "band gap", "method": {"name": "HSE06, without phonons or spin–orbit coupling", "program": "dft", "known_error": "We have no test on such magnets, and in our tests on four magnetic dioxides of actinides HSE06 missed the measured gap by 0.3 eV on average."}, "notes": ["Spin–orbit coupling, which is left out, splits a partly filled f shell, and may change this gap markedly.", "The remaining notes are on the crystal's structure and ground state.", "A partly filled 5f shell has several states in r²SCAN, and a calculation can end in one that is up to 0.1 eV per atom above the lowest, with another gap and another ranking of the magnetic orders. An order of the 5f electrons can distort a crystal far more here than it really does: in our tests it strained a cubic one by 3.5%.", "The ground state's moments on neptunium are the spins alone, without the orbital moments that spin–orbit coupling brings. The real moments on neptunium, and their order, may be quite different, or they may vanish.", "r²SCAN puts the filled 5f levels of neptunium too high and the empty ones too low, so the real gap may be much wider than r²SCAN's, as it was by 1.5 to 2 eV in our tests of three dioxides.", "r²SCAN can choose the wrong magnetic order, or give one to a crystal that really has none."], "structure": {"origin_choice": 2, "cell": {"a": 3.981, "b": 4.017, "c": 5.788}, "sites": [["Np", "2a", 0.25, 0.25, 0.2148], ["O", "2b", 0.25, 0.75, 0.9902], ["F", "2b", 0.25, 0.75, 0.4818]], "relaxed_in": "r²SCAN", "starting_structure": "a guess, made by putting other elements into another crystal's structure, and relaxing or resizing it with learned potentials"}, "values": {"band_gap_eV": 2.74, "gap_type": "direct", "valence_top_at": "Γ", "conduction_bottom_at": "Γ", "least_direct_gap_eV": 2.74, "band_gap_with_spin_orbit_eV": null}, "ground_state": {"method": "r²SCAN", "program": "dft", "energy_above_hull_meV_per_atom": 0, "band_gap_eV": 1.48, "band_gap_with_spin_orbit_eV": 1.18, "magnetic_order": "antiferromagnetic"}, "notes_on_the_results": {"notes": ["HSE06 with spin–orbit coupling isn't set up here for magnets. The change that the coupling makes in r²SCAN would leave a gap of 2.45 eV, but what it does to this partly filled shell there needn't hold in HSE06.", "The remaining notes are on the crystal's structure and ground state.", "The crystal's relaxation began in space group P4/nmm with 6 atoms in the primitive cell, and didn't keep that symmetry.", "Against the structure on which the magnetic orders were first compared, the lowest one's relaxation shifts atoms by up to 0.11 Å."]}, "run_times": {"this_property": ["HSE06 single point with band energies, 2 runs (6 atoms, 90 k-points, bands at 10 k-points, spin-polarised): 1.7 to 2.0 min each on 16 vCPUs (Intel Xeon).", "PBEsol+U single point, 2 runs (6 atoms, 24 k-points, spin-polarised): 3 to 4 s each on 4 vCPUs (AMD EPYC).", "PBEsol+U search for the lowest filling of the orbitals (6 atoms, 24 k-points, spin-polarised, light settings): 13 s on 4 vCPUs (AMD EPYC).", "Together these used 60 vCPU-minutes."]}}